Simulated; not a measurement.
{"formula": "Sr2PtAg", "space_group": "P2_1/m", "property": "optical response and colour of a metal", "method": {"name": "r²SCAN", "program": "dft", "known_error": "In our tests on 21 metals, its reflectance near 633 nm missed the measured one by 4 percentage points in the median, but by 19 to 28 in copper, TiN and AuAl₂, and in an earlier test by 38 in VN."}, "notes": ["The spectrum is that of independent particles, without local fields or spin–orbit coupling. The free electrons' damping isn't calculated, but taken as 0.1 eV. The transitions between bands are smeared by 0.1 eV, and their lifetimes, which would smooth peaks and dips, are left out.", "A reflectance is a flat surface's at normal incidence, and the colour is that of its mirror reflection in daylight. They and ε are means over polarisations. The film is free-standing and has that mean ε, and the sunlight is AM1.5G. The sphere is far smaller than the wavelength, and a value for a range is a mean over photon energy. The dip is the lowest clear local minimum from 390 to 750 nm, and its place is only rough.", "r²SCAN puts the filled d bands of Ag too high, so any transitions from them begin too low, in a true metal by some tenths of an eV.", "The lowest plasmon is taken as the first energy at which ε₁ rises through zero with an ε₂ under 2, or under 5 if that zero is sharp. The strongest peak of energy loss can lie far higher."], "values": {"unscreened_plasma_energy_of_free_electrons_eV": 3.62, "least_unscreened_plasma_energy_over_polarisations_eV": 2.97, "polarisation_of_plasmon_and_onset": "in the direction in which the crystal conducts best", "lowest_plasmon_eV": 6.6, "interband_onset_eV": null, "reflectance_percent": {"450 nm": 39, "550 nm": 46, "633 nm": 52, "650 nm": 51}, "permittivity_at_633_nm": {"ε1": -1.8, "ε2": 15}, "dip_in_reflectance": {"wavelength_nm": 480, "reflectance_percent": 38}, "interband_ε2": {"0.5 eV": 31, "0.75 eV": 16, "1 eV": 9.3, "1.25 eV": 11, "1.5 eV": 15, "2 eV": 14, "3 eV": 8.7, "5 eV": 3.1}, "plasmonic_quality_−ε1/ε2_at_633_nm": 0.12, "colour_CIELAB": {"L*": 74, "a*": 4, "b*": 9, "C*": 10}, "sunlight_absorbed_by_an_opaque_piece_percent": 51, "daylight_through_a_10_nm_film_percent": 40, "width_of_hyperbolic_range_eV": 0.0, "absorption_of_a_small_sphere_in_water_um2_per_um3": {"400 to 700 nm": 24, "700 to 1350 nm": 9.6}, "mean_interband_ε2_from_800_to_2500_nm": 14}, "structure": {"cell": {"a": 6.189, "b": 4.585, "c": 8.604, "beta": 110.8}, "sites": [["Sr", "2e", 0.2132, 0.25, 0.4382], ["Sr", "2e", 0.2314, 0.25, 0.9221], ["Pt", "2e", 0.6394, 0.25, 0.2856], ["Ag", "2e", 0.6505, 0.25, 0.7838]], "relaxed_in": "r²SCAN", "starting_structure": "a calculated one from the Open Quantum Materials Database"}, "ground_state": {"method": "r²SCAN", "program": "dft", "energy_above_hull_meV_per_atom": 0, "magnetic_order": "none"}, "notes_on_the_results": {"notes": ["The free electrons' plasma energy is 3.62 eV (4.2 along b, 3.6 along c and 3.0 perpendicular to the bc plane). The plasmon is given for light polarised in the direction in which the crystal conducts best. That polarisation's ε₁ first rises through zero at 1.09 eV, but with an ε₂ of 7.9 that is too damped to count as a plasmon. The lowest zero that is sharp, or has little loss, is the plasmon at 6.60 eV.", "Up to 8 eV, the mean ε₂ of the transitions between bands has a local peak of 17 at 1.6 eV. For light polarised in the direction in which the crystal conducts best, the ε₂ of the transitions between bands is already over 1 at 0.3 eV, the lowest energy that is looked at, so no onset is given. A clear window, in which it stays under 1 just above the plasmon, is looked for only where the plasmon lies under 5 eV.", "At 633 nm, by axis, ε is −4.6 + 17i along b, −2.9 + 14i nearly perpendicular to the bc plane and 2.0 + 14i at 9° from c. Depending on the polarisation, the reflectance runs from 45 to 57%, a contrast of 12 points.", "Between 0.5 and 5 eV, a small sphere of it in water absorbs with its most prominent peak at 4.84 eV, where its cross-section for each volume is 115 μm² per μm³ and ε is −1.8 + 3.3i for the polarisation that absorbs most. The sphere's plasmon needs ε₁ near −3.5 and a small ε₂.", "From 2.36 eV to 3.90 eV, ε₁ is negative for one polarisation and positive for another, and that is the widest of several such stretches. But to count as hyperbolic it has to be larger in size than ε₂ in both, and no such range is 0.05 eV wide. Within that stretch it comes nearest at 2.92 eV, where ε is −3.4 + 11i along b and 2.2 + 7.2i at 7° from c."]}, "run_times": {"this_property": ["r²SCAN single point with independent-particle optics (8 atoms, 270 k-points, 93 empty bands): 43 min on 4 vCPUs (AMD EPYC)."]}}